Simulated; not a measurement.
{"formula": "CaAg8Te6", "space_group": "R-3", "property": "plasma frequency and Fermi velocity", "method": {"name": "r²SCAN+rVV10", "program": "The DFT code and BoltzTraP2 26.3.1", "known_error": "In our tests on 28 metals, its plasma frequencies missed the measured ones by 13% in the median and were mostly too high, most of all in the magnets Fe and FeSn, at 1.7 and 2.6 times the measured."}, "notes": ["BoltzTraP2 interpolated the bands from 294 irreducible k-points. The sums over the Fermi surface are at 300 K, without spin–orbit coupling. The plasma frequency is Drude's, unscreened. All electrons are taken to have one mean free path λ, which isn't calculated. Correlations that make electrons heavier are left out."], "values": {"plasma_frequency_eV": 2.42, "rms_fermi_velocity_1e5_m_per_s": 3.39, "resistivity_times_mean_free_path_1e-16_ohm_m2": 30.6, "lowest_plasma_frequency_eV": 2.36, "highest_plasma_frequency_eV": 2.45, "resistivity_times_mean_free_path_along_best_axis_1e-16_ohm_m2": 29.7, "resistivity_times_mean_free_path_along_worst_axis_1e-16_ohm_m2": 32.6}, "structure": {"cell": {"a": 7.667, "c": 22.385}, "sites": [["Ag", "6c", 0, 0, 0.4342], ["Ag", "18f", 0.0296, 0.2585, 0.1387], ["Ca", "3a", 0, 0, 0], ["Te", "18f", 0.0002, 0.2992, 0.2632]], "relaxed_in": "r²SCAN+rVV10", "starting_structure": "a calculated one from the Alexandria database"}, "ground_state": {"method": "r²SCAN+rVV10", "program": "dft", "energy_above_hull_meV_per_atom": 60, "magnetic_order": "none"}, "notes_on_the_results": {"notes": ["The plasma frequency is 2.45 eV in the ab plane and 2.36 along c, with a root mean square of 2.42. On their own k-mesh, these sums have 0.49 states per eV and atom at the Fermi level.", "The resistivity times λ is 29.7 × 10⁻¹⁶ Ω m² in the ab plane and 32.6 along c, with a harmonic mean of 30.6.", "The remaining notes are on the crystal's structure and ground state.", "The ground state's Fermi level lies about 0.6 eV below a gap of about 0.9 eV, with 2 holes between them for every 15 atoms."]}, "run_times": {"this_property": ["r²SCAN+rVV10 single point with band energies, 5 runs (15 atoms, 5×5×5 k-mesh): from 14 s (bands at 40 k-points) to 39 s (bands at 320 k-points) on 16 vCPUs (AMD EPYC), summing to 2.3 min.", "BoltzTraP2, band interpolation and Boltzmann transport, 3 runs (15 atoms, 5 bands): from 2 s (112 irreducible k-points) to 3 s (294 irreducible k-points) on 4 vCPUs (Intel Xeon), summing to 8 s.", "Together these used 37 vCPU-minutes."]}}